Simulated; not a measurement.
{"formula": "Bi2(SO4)3", "space_group": "C2/c", "property": "orbital make-up of the electronic states", "method": {"name": "r²SCAN, with Löwdin's projections of the states", "program": "our DFT code", "known_error": "In our tests on 61 crystals, our DFT code and VASP agreed within 0.05 eV on a centre and 1 point on a share nine times in ten, but another choice of orbitals often changes a share by 10 to 60% of itself, and typically moves a centre by 0.1 eV, or by 0.3 for an early metal's d and 0.7 for a metal's p."}, "notes": ["Our DFT code projects the states on free atoms' orbitals, made orthogonal by Löwdin's method, and our own script averages over energy, so counts and shares are approximate.", "A shell's centre is the mean energy of the middle 80% of its filled states, over all its element's atoms, and its marks are the means around their 10% and 90% points. Its count includes its share of the bonds, so a formally empty shell has one too.", "What a shell has below the lowest energy that is counted, as in the 2s bands of N, O and F, is left out, so its count can be short.", "Energies are from the valence-band top, and states are counted down to −12 eV, or −17 for Bi 6s. A shell may have gaps between its marks, so its centre is a mean and needn't be a level. Weight in a distant band can pull a mark far out, and the centre too.", "The shares of the highest filled and the lowest empty state are means over any states that are degenerate with them. Those within 0.3 eV can differ, since a flatter band nearby can outweigh that state.", "The rest of the states lies in shells that aren't named, such as most elements' outer s, or in no orbital, as between the atoms.", "These states are calculated without spin–orbit coupling, which would split Bi 6p.", "The remaining notes are on the crystal's structure and ground state.", "A crystal with this formula and space group has been made, but this one began from another, predicted structure, and needn't have the same arrangement of atoms.", "With spin–orbit coupling a gap in r²SCAN is usually too narrow, so it needn't be nearer the real one than the gap without."], "caution": "The crystal's structure or ground state is in some doubt; see the notes after the results.", "structure": {"cell": {"a": 15.853, "b": 9.142, "c": 8.698, "beta": 125.31}, "sites": [["Bi", "8f", 0.1162, 0.2584, 0.0415], ["S", "4e", 0, 0.4146, 0.25], ["S", "8f", 0.1555, 0.1113, 0.7481], ["O", "8f", 0.0692, 0.2155, 0.6932], ["O", "8f", 0.0711, 0.319, 0.2367], ["O", "8f", 0.0615, 0.4956, 0.9214], ["O", "8f", 0.1108, 0.0291, 0.1541], ["O", "8f", 0.2213, 0.1726, 0.6934], ["O", "8f", 0.2182, 0.0982, 0.9557]], "relaxed_in": "r²SCAN", "starting_structure": "a calculated one from the Materials Project"}, "values": {"filled_shells": {"Bi 6s": {"electrons_per_atom": 1.9, "centre_eV": -7.87, "lower_mark_eV": -11.1, "upper_mark_eV": -1.1}, "Bi 6p": {"electrons_per_atom": 1.1, "centre_eV": -5.28, "lower_mark_eV": -8.8, "upper_mark_eV": -1.8}, "S 3p": {"electrons_per_atom": 1.2, "centre_eV": -6.1, "lower_mark_eV": -7.2, "upper_mark_eV": -3.6}, "O 2p": {"electrons_per_atom": 4.9, "centre_eV": -2.89, "lower_mark_eV": -7.1, "upper_mark_eV": -0.5}}, "shares_within_0.3_eV_of_the_valence_band_top_percent": {"O 2p": 91, "Bi 6s": 7, "Bi 6p": 1, "the rest": 2}, "shares_within_0.3_eV_of_the_conduction_band_bottom_percent": {"Bi 6p": 67, "O 2p": 8, "S 3p": 5, "the rest": 20}, "shares_of_the_highest_filled_state_percent": {"O 2p": 87, "Bi 6s": 11, "Bi 6p": 1, "the rest": 1}, "shares_of_the_lowest_empty_state_percent": {"Bi 6p": 65, "S 3p": 8, "O 2p": 5, "the rest": 23}}, "ground_state": {"method": "r²SCAN", "program": "our DFT code", "energy_above_hull_meV_per_atom": 24, "magnetic_order": "none"}, "notes_on_the_results": {"notes": ["The remaining notes are on the crystal's structure and ground state.", "The crystal's relaxation moved far from the starting structure.", "The crystal lies 24 meV per atom above another structure of this formula, one from the Materials Project in space group C2/c too but with its atoms arranged differently.", "Without spin–orbit coupling, a wide gap in r²SCAN of an oxide of Bi is typically within about 10% of the measured edge of absorption."]}, "run_times": {"this_property": ["Our DFT code, r²SCAN single point with density of states (34 atoms, 4×4×4 k-mesh, 8×8×8 k-mesh for the density of states): 82 s on 16 vCPUs (AMD EPYC)."]}}